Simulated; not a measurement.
{"step": "Ir(hfac)(CO)2* → Ir(CO)2* + hfac*", "covered_by": "NH*, 14 in the cell, or 7.7 a nm²", "abbreviations": {"hfac": "hexafluoroacetylacetonate, C5HO2F6"}, "face": "Ir(211)", "about": "Part of a network of reactions for the thermal atomic layer deposition of Ir on itself. The slab was cut from the crystal at rev-vdW-DF2's lattice (a = 3.859 Å), and is 8.5 Å thick, with its lowest 50% of atoms held. It has (111) terraces three atoms wide, between (100) steps. In rev-vdW-DF2's tests of this slab with Cl, CO and an adatom, a finer k-mesh than the energies' moved an energy of adsorption by up to 0.008 eV (0.4%), a wider cell (where the site was the same) by 0.009 eV (0.5%), and more held layers by 0.02 eV (1.2%), where the percentages are of those energies' mean size.", "method": "Plane-wave PAW DFT in our DFT code. rev-vdW-DF2 made the structures and vibrations, from starts that learned potentials proposed, and r²SCAN+rVV10, optB88-vdW and RPBE are single points on those structures. optB88-vdW is close kin to rev-vdW-DF2, so their agreement shows little. RPBE has no dispersion, so it binds large fragments too weakly, to the slab and to each other. A star marks what is adsorbed. Energies are electronic, with no zero-point energy unless they say so. PET-MAD ran with D3 dispersion. The slab is Ir120, with its lowest 60 atoms held, in a cell of 1.82 nm² by 30 Å, with a dipole correction. Its k-mesh is 2×2 shifted for structures and 2×2 shifted for energies, which are extrapolated from a Gaussian smearing of 0.2 eV. Each energy had a search for lower electronic states. rev-vdW-DF2's also tested for a magnet, and the other methods have spin only where it found one. In a bond or a structure the slab's atoms are marked (s) and the layer's (l), and z is from the slab's highest atom under the layer alone. Atoms count as bonded within 1.22 times the sum of their covalent radii plus 0.1 Å, and hollows of different stacking aren't told apart. Wavenumbers are with the slab held still, so by the reduced mass the stretch of a bond to one of its atoms is too low, by up to about half where that atom is much the lighter. The layer is held still too, so the stretch of a heavy atom's bond to one of its light atoms can be several times too low. The layer's copies are spectators, and whatever the equation names is added to them. Every structure has that same count, which stay whole on the slab but are arranged anew, and its energy is taken against the layer alone, as its own search arranged it, which needn't be the lowest way. What is added can squeeze the spectators into the rest of a small cell, which can cost more than on a wide face at this coverage. Only a metal atom that is added, bare or in a complex, may bond to spectators, and not if one of its ligands is their like. Any other bond to one counts as another species, and so as another step. Whether such a layer would form, or last at a process's temperature, isn't tested here. Each reactant and product is at its lowest found, in a cell of its own with the whole layer. But Ir(hfac)(CO)2* was sought by landing the free molecule, so a lower form may lie behind a barrier. A path may pass through such a form, and the values still count from the given one.", "the_layer_alone_in_rev-vdW-DF2": {"copies_by_their_bonds": {"N to 2 Ir": 7, "N to 3 Ir": 7}}, "search": "The learned potential PET-MAD began 64 scans, tried tops in 128 further arrangements of the spectators, and refined the lowest. Another search began from a low pose of Ir(hfac)(CO)2* that DFT had relaxed. DFT tried only the lowest few paths, and a lower one may exist. Moves between sites, of the spectators too, are taken to be faster than the step.", "known_errors": ["Against 15 barriers of small molecules on Ru, Rh, Ir and NiAl, derived from measurements (three are those of functionals that match molecular beams, one of them RPBE), the mean absolute error was 0.41 eV (46% of the mean size) in rev-vdW-DF2, 0.50 (55%) in r²SCAN+rVV10, 0.35 (39%) in optB88-vdW and 0.16 (18%) in RPBE. On average rev-vdW-DF2 put the 7 from the gas 0.56 eV (77%) too low, the 5 splittings on the surface 0.29 eV (31%) too low and the 3 recombinations 0.28 eV (22%) too high. In rev-vdW-DF2, 29 differences between them of over 0.2 eV (0.87 on average) were 58% off, and 86% had the right sign. So rev-vdW-DF2 missed our pass mark (0.2 eV and 25%, with differences under 50% off and 85% right in sign). RPBE met it. Trends between faces are barely tested. No measured case had a halogen, a precursor or a large ligand, or was on Mo or a silicide.", "In all 26 whole reactions that were checked against tabulated enthalpies (of metal halides, carbonyls and RuO₄), all four methods put the way from the gaseous precursor to the film too far uphill, by a mean 1.6 to 1.9 eV a molecule (47% to 57% of the mean size). Their spread doesn't show this error, and how it's shared among the steps is unknown.", "That check is of clean faces. Among spectators only two values were checked, water's binding among O on Ru and CO's barrier to burning among O on Rh (with 0.44 of a layer, against the measured 0.5), and the mean absolute error was 0.18 eV (20% of the mean size) in rev-vdW-DF2, 0.33 (37%) in r²SCAN+rVV10, 0.18 (21%) in optB88-vdW and 0.27 (30%) in RPBE. These are too few for a pass.", "A lower arrangement may exist. A fragment that is no step's reactant has seldom had such a start.", "Of 161 random states and tops on covered faces, a search twice as long from another seed found one lower by over 0.1 eV for 29 (18%), by 1.12 eV at most, and only a higher one for 25. It found one for 1 of the 2 that had none.", "In 14 random cases with no spin in the narrower cells, VASP's r²SCAN+rVV10 gave the saddles' heights over their two ends within 0.008 eV of this program's on average (1.0% of their mean size), and 0.04 eV at worst."], "outcome": "The top is a saddle that was converged on DFT's forces, with a negative curvature along its mode. DFT relaxations from its two sides gave the structures before and after it. Those could stop at 0.05 eV/Å, so either may be a shelf and no true minimum. It's the highest point of a path of several stages, not all of which DFT followed. The saddle's mode hardly changes the reacting Ir–O distance, so it's mainly another motion, such as a turn, a slide or an approach to the slab.", "top_above_the_reactants_eV": {"covered": {"rev-vdW-DF2": 0.4, "r²SCAN+rVV10": 0.55, "optB88-vdW": 0.43}, "clean": {"rev-vdW-DF2": 0.31, "r²SCAN+rVV10": 0.34, "optB88-vdW": 0.26, "RPBE": 0.08}}, "top_above_the_free_molecule_eV": {"covered": {"rev-vdW-DF2": -1.22, "r²SCAN+rVV10": -1.6, "optB88-vdW": -1.33, "RPBE": 0.72, "range": "2.32 eV, 191% of their mean size (0.38 eV without RPBE)", "signs": "differ, but only by RPBE's"}, "clean": {"rev-vdW-DF2": -3.9, "r²SCAN+rVV10": -4.67, "optB88-vdW": -3.86, "RPBE": -1.57}}, "rise_of_the_top_from_the_clean_face_eV": {"rev-vdW-DF2": 2.67, "r²SCAN+rVV10": 3.07, "optB88-vdW": 2.53, "RPBE": 2.29, "range": "0.78 eV, 30% of their mean size (0.54 eV without RPBE)", "signs": "agree"}, "entrance": "PET-MAD pressed the molecule through the layer onto the slab and lifted it off in several ways, and DFT relaxed only the highest point of the lowest one or two, with the height of its centre held and springs that keep its bonds from stretching far, which can raise it. A point whose layer then moved by over 0.8 Å is passed over, so the easiest way in may be lower. It lay 3.8 Å from the slab, and at -0.46 eV against the free molecule in rev-vdW-DF2. So no clear barrier over the gas was seen, but the potential may hide one further in. The layer moved by up to 0.7 Å in that relaxation, so a point further in may lie higher.", "rates": {"about": "By transition-state theory, at kT/h over the highest in free energy of the top and the two sides, with no tunnelling, diffusion or count of equivalent paths. Where two fragments meet, a constant is per site, and is to be multiplied by both coverages. The adsorbate's atoms vibrate harmonically on a rigid slab, with imaginary modes and those under 50 cm⁻¹ raised to that, which understates the entropy of what is loosely bound. They leave out the layer's own vibrations and the entropy of its arrangements. The products apart have no energy here, so no rise to them is counted.", "°C": [200, 300, 400], "forward": {"rev-vdW-DF2_zero_point_change_to_the_top_eV": -0.03, "rev-vdW-DF2_prefactor_over_the_top_at_300_°C_per_s": "1.3e+13", "log10_rate_constant_per_s": {"rev-vdW-DF2": [9.2, 9.9, 10.4], "r²SCAN+rVV10": [7.5, 8.5, 9.3], "optB88-vdW": [8.9, 9.7, 10.2], "RPBE": [12.1, 12.3, 12.5], "range": [4.6, 3.8, 3.2], "range_without_RPBE": [1.7, 1.4, 1.1]}}, "from_the_gas": {"about": "Of an ideal gas that is trapped at every collision, and then either leaves or takes this step, on 15 sites a nm². It assumes a free way to where the path begins, which may be a ready hole in the layer, so the real chance may be orders of magnitude lower.", "collisions_per_site_and_s_at_10_Pa": [3800.0, 3400.0, 3200.0], "log10_chance_per_collision_if_the_way_in_is_free": {"rev-vdW-DF2": [0.0, 0.0, 0.0], "r²SCAN+rVV10": [0.0, 0.0, 0.0], "optB88-vdW": [0.0, 0.0, 0.0], "RPBE": [-13.2, -11.8, -10.8], "range": [13.2, 11.8, 10.8], "range_without_RPBE": [0.0, 0.0, 0.0]}}}, "in_rev-vdW-DF2": {"apart": {"Ir(hfac)(CO)2*": "Ir to 2 Ir; C to 1 Ir"}, "along_the_path": {"before": {"eV_against_the_top_on_the_structures_mesh": -0.21, "parting_Ir1–O11_Å": 2.14, "bonded": "Ir to 2 Ir; C to 1 Ir"}, "top": {"eV_against_the_top_on_the_structures_mesh": 0.0, "parting_Ir1–O11_Å": 2.22, "bonded": "Ir to 2 Ir; C to 1 Ir"}, "after": {"eV_against_the_top_on_the_structures_mesh": -1.87, "parting_Ir1–O11_Å": 5.47, "bonded": "Ir to 5 Ir; C to 1 Ir"}}, "at_the_top": {"bonds_to_the_slab_Å": {"Ir1–Ir(s)": [2.64, 2.83], "C4–Ir(s)": [2.09]}, "own_bonds_Å": {"Ir1–C2": 1.86, "C2–O3": 1.16, "Ir1–C4": 1.91, "C4–O5": 1.2, "O6–C7": 1.24, "C7–C8": 1.42, "C8–C10": 1.39, "Ir1–O11": 2.22, "C10–O11": 1.28, "C10–C12": 1.54, "C12–F13": 1.38, "C12–F14": 1.34, "C12–F15": 1.36, "C7–C16": 1.56, "C16–F17": 1.36, "C16–F18": 1.35, "C16–F19": 1.36}, "bader_charge_e": -0.88, "bader_charges_e": {"Ir1": 0.52, "C2": 0.93, "O3": -1.11, "C4": 0.76, "O5": -1.14, "O6": -1.11, "C7": 0.93, "C8": -0.06, "C10": 0.78, "O11": -1.1, "C12": 1.69, "F13": -0.63, "F14": -0.63, "F15": -0.63, "C16": 1.72, "F17": -0.63, "F18": -0.62, "F19": -0.62}, "work_function_eV": {"the_layer_alone": 3.64, "with_it": 4.73}, "wavenumbers_cm-1": "32i 14 21 27 32 42 45 56 62 72 84 95 103 112 118 142 191 223 244 250 268 298 304 340 417 423 432 442 479 489 494 502 509 543 557 596 637 703 707 741 774 808 910 1010 1039 1077 1112 1126 1142 1205 1242 1449 1523 1603 1691 1961 3144", "to_the_nearest_spectators_Å": ["O6–H(l) 1.73", "O5–H(l) 2.06", "O11–H(l) 2.13"], "structure_Å": "Ir1 0.00 0.00 1.75; C2 0.66 0.48 3.42; O3 1.00 0.77 4.49; C4 -0.30 1.87 1.46; O5 -0.03 2.93 1.94; O6 -2.10 -1.90 3.47; C7 -1.42 -2.25 4.45; C8 -0.05 -2.62 4.50; H9 0.33 -3.00 5.44; C10 0.87 -2.51 3.46; O11 0.76 -2.01 2.28; C12 2.29 -3.06 3.73; F13 2.53 -4.17 2.94; F14 2.52 -3.44 5.00; F15 3.24 -2.15 3.39; C16 -2.21 -2.31 5.79; F17 -1.45 -2.65 6.86; F18 -2.78 -1.12 6.05; F19 -3.20 -3.23 5.70; Ir(s) -1.70 1.40 -0.02; Ir(s) -1.31 -1.19 -0.20; H(l) -2.26 -2.58 1.89; H(l) 0.35 4.70 0.97; H(l) 2.04 -3.10 0.97"}}, "notes": ["Ir(hfac)(CO)2* is bound differently on the clean face (Ir to 5 Ir; C to 1 Ir (×4); O to 1 Ir), so the two faces' values are of unlike states.", "In RPBE the reactant lies above the free molecule at this structure, so barriers and rates from that state mean little there."], "doubts": ["Some of these results are doubtful; see the notes after them."], "notes_on_the_results": {"doubts": ["In rev-vdW-DF2 1 of 5 starts of Ir(hfac)(CO)2* didn't stay as they were. The lowest of those became Ir(hfac)(CO)* + CO*, 0.36 eV below the given state, which may be short-lived.", "On PET-MAD 7 of 56 starts of Ir(hfac)(CO)2* broke up, so it may split where it reaches the slab, as most of those starts put it in a ready hole in the layer. Its state is only the lowest that stayed whole.", "In rev-vdW-DF2 1 of 4 starts of Ir(hfac)(CO)2* on the clean face didn't stay as they were. The lowest of those became Ir(hfac)(CO)* + CO*, 0.40 eV below the given state, which may be short-lived."]}, "run_times": ["a search for a fragment's layers with the learned potential PET-MAD (200 atoms): 4,865 s on 16 vCPUs (AMD EPYC).", "anneals by molecular dynamics, and relaxations with a learned potential, and not DFT (148 atoms): 34 s on one shared H100.", "relaxations with a learned potential, and not DFT (148 atoms): 1 s on one shared H100.", "rev-vdW-DF2 relaxation of a slab in our DFT code, 4 runs (148 atoms): 391 to 1,111 s each on 16 vCPUs (AMD EPYC, Intel Xeon).", "rev-vdW-DF2 single point on a slab in our DFT code, with a search for lower electronic states, 4 runs (148 to 167 atoms): 142 to 2,007 s each on 16 vCPUs (AMD EPYC 9755, Intel Xeon).", "a search for a fragment's poses with the learned potential PET-MAD (139 atoms): 3,022 s on 16 vCPUs (AMD EPYC).", "a search for a step's saddles with the learned potential PET-MAD, 4 runs (139 to 167 atoms): 3,294 to 8,487 s each on 16 vCPUs (AMD EPYC, Intel Xeon).", "a search for a fragment's poses among spectators with the learned potential PET-MAD (167 atoms): 2,297 s on 16 vCPUs (Intel Xeon).", "rev-vdW-DF2 search for a saddle and its ends in our DFT code, with the learned potential PET-MAD choosing the steps, 3 runs (167 atoms): 4,780 to 35,706 s each on 16 vCPUs (Intel Xeon).", "r²SCAN+rVV10 single point on a slab in our DFT code, with a search for lower electronic states, 2 runs (148 to 167 atoms): 290 to 859 s each on 16 vCPUs (AMD EPYC, AMD EPYC 9755).", "optB88-vdW single point on a slab in our DFT code, with a search for lower electronic states, 2 runs (148 to 167 atoms): 159 to 221 s each on 16 vCPUs (Intel Xeon, Intel Xeon 6975P-C).", "RPBE single point on a slab in our DFT code, with a search for lower electronic states, 2 runs (148 to 167 atoms): 105 to 194 s each on 16 vCPUs (Intel Xeon, Intel Xeon 6975P-C).", "rev-vdW-DF2 force constants of an adsorbate by finite differences in our DFT code, 4 runs (167 atoms): 2,178 to 4,021 s each on 16 vCPUs (AMD EPYC 9755, Intel Xeon 6975P-C)."]}